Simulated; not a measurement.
{"formula": "LaAgSb", "space_group": "P6_3/mmc", "property": "electric field gradients and quadrupole couplings", "method": {"name": "r²SCAN+rVV10", "program": "dft", "known_error": "In our tests on 74 crystals, 83 quadrupole couplings of various elements lay typically 10% from the measured ones, and within 25% four times in five, though small ones can be far off."}, "notes": ["The gradients are for atoms at rest. Vzz is the tensor's principal value of largest size. A coupling is the size of eQVzz/h, for the isotope's tabulated quadrupole moment Q (Stone, IAEA, INDC(NDS)-0833, 2021). A site's number counts its element's sites in the structure's order.", "Spin–orbit coupling is left out, which can move the gradients at and beside Sb. In our tests it moved some heavy elements' by next to nothing, and Bi's in Bi₂Se₃ by over half."], "values": {"sites": {"La1": {"Vzz_1e21_V_per_m2": 0.0}, "La2": {"Vzz_1e21_V_per_m2": 7.23, "asymmetry": 0.0, "isotope": "139La", "quadrupole_coupling_size_MHz": 36.0, "highest_NQR_line_MHz": 7.71}, "Ag": {"Vzz_1e21_V_per_m2": -4.68, "asymmetry": 0.0}, "Sb": {"Vzz_1e21_V_per_m2": -8.51, "asymmetry": 0.0, "Vzz_axis": "along c", "isotope": "121Sb", "quadrupole_coupling_size_MHz": 112, "highest_NQR_line_MHz": 33.5}}}, "structure": {"cell": {"a": 4.697, "c": 16.893}, "sites": [["La", "2a", 0, 0, 0], ["La", "2b", 0, 0, 0.25], ["Ag", "4f", "1/3", "2/3", 0.1609], ["Sb", "4f", "1/3", "2/3", 0.6124]], "relaxed_in": "r²SCAN+rVV10", "starting_structure": "a guess, made by putting other elements into another crystal's structure, and relaxing or resizing it with learned potentials"}, "ground_state": {"method": "r²SCAN+rVV10", "program": "dft", "energy_above_hull_meV_per_atom": 90, "magnetic_order": "none"}, "notes_on_the_results": {"notes": ["By Löwdin's projections, Sb's p orbital along the axis of Vzz holds 1.34 electrons, and the two across it 1.31 each on average. These counts move charge from anions to cations, so they compare only between sites with like neighbours, and to about 0.03 electron. In our tests an imbalance of under 0.2 electron followed the gradient poorly.", "At La1, Vzz is under 0.005 in size, and is counted as zero.", "At La2 and Ag, a coarser mesh of k-points may change the gradient by up to a quarter, or by 0.04 × 10²¹ V/m² where it is small."]}, "run_times": {"this_property": ["r²SCAN+rVV10 single point with electric field gradients, 2 runs (12 atoms): 6 s (363 k-points) and 16 s (784 k-points) on 16 vCPUs (AMD EPYC).", "r²SCAN+rVV10 single point (12 atoms, 363 k-points): 13 s on 16 vCPUs (AMD EPYC).", "Together these used 9.3 vCPU-minutes."]}}